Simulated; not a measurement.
{"formula": "C16H26N2S2", "space_group": "P-1", "property": "effective masses", "method": {"name": "r²SCAN+rVV10 without spin–orbit coupling or phonons, as the bare bands' conductivity masses, averaged over each edge's carriers at 300 K", "program": "The DFT code and BoltzTraP2 26.3.1"}, "notes": ["A carrier's mass is the harmonic mean over directions.", "The distance to the next band is the least at one k-point, among the states within 0.1 eV of the edge.", "A density-of-states mass gives the effective density of states at 300 K, and can lie under the conductivity mass where a band isn't parabolic.", "Coordinates of k are in the reciprocal axes of the conventional cell.", "The remaining notes are on the crystal's structure and ground state.", "In a crystal of molecules, the gap in r²SCAN+rVV10 was typically 35 to 45% narrower than by G₀W₀ in our tests."], "values": {"electron_mass_mₑ": 4.4, "electron_masses_by_direction_mₑ": {"at 14° from the normal to the ac plane": 2.0, "at 16° from a": 7.2, "at 12° from the normal to the ab plane": 18}, "electron_density_of_states_mass_mₑ": 4.5, "effective_density_of_conduction_states_at_300_K_per_cm3": 2.4e+20, "conduction_bottom_at": "zone-boundary point k = (0, 0.5, −0.5)", "distance_to_the_next_conduction_band_eV": 0.86, "hole_mass_mₑ": 6.4, "hole_masses_by_direction_mₑ": {"at 7° from a": 3.2, "at 8° from the normal to the ab plane": 10, "at 10° from b": 18}, "hole_density_of_states_mass_mₑ": 5.3, "effective_density_of_valence_states_at_300_K_per_cm3": 3.1e+20, "valence_top_at": "zone-boundary point k = (0.5, 0, 0)", "distance_to_the_next_valence_band_eV": 0.2}, "structure": {"cell": {"a": 5.613, "b": 8.469, "c": 8.818, "alpha": 94.13, "beta": 96.01, "gamma": 102.75}, "sites": [["C", "2i", 0.0006, 0.0041, 0.2893], ["C", "2i", 0.0842, 0.4742, 0.7475], ["C", "2i", 0.1559, 0.1431, 0.2162], ["C", "2i", 0.2787, 0.6371, 0.1364], ["C", "2i", 0.2885, 0.4438, 0.3228], ["C", "2i", 0.2867, 0.2821, 0.3309], ["C", "2i", 0.3385, 0.0825, 0.1226], ["C", "2i", 0.4429, 0.5431, 0.4493], ["H", "2i", 0.0531, 0.3784, 0.6514], ["H", "2i", 0.0339, 0.1946, 0.139], ["H", "2i", 0.1007, 0.092, 0.7983], ["H", "2i", 0.1163, 0.9494, 0.3675], ["H", "2i", 0.1315, 0.9532, 0.6453], ["H", "2i", 0.1898, 0.4371, 0.8442], ["H", "2i", 0.192, 0.5863, 0.7125], ["H", "2i", 0.1616, 0.6595, 0.037], ["H", "2i", 0.2427, -0.0158, 0.0357], ["H", "2i", 0.3313, 0.7491, 0.2156], ["H", "2i", 0.4456, 0.6105, 0.0983], ["H", "2i", 0.442, 0.1806, 0.0653], ["H", "2i", 0.4706, 0.0358, 0.1965], ["N", "2i", 0.1448, 0.4973, 0.2036], ["S", "2i", 0.4725, 0.2513, 0.4918]], "relaxed_in": "r²SCAN+rVV10", "starting_structure": "a measured one from the Crystallography Open Database"}, "ground_state": {"method": "r²SCAN+rVV10", "program": "dft", "energy_above_hull_meV_per_atom": 138, "magnetic_order": "none"}, "notes_on_the_results": {"notes": ["The remaining notes are on the crystal's structure and ground state.", "Its volume ends 9% smaller than in the measured structure from which it began. The calculation leaves out thermal and zero-point expansion."], "on_the_method": {"known_error": "We have no test on crystals of molecules or on bands as narrow as its electrons' and holes', whose masses depend strongly on the functional, and whose real carriers often hop as small polarons."}}, "run_times": {"this_property": ["r²SCAN+rVV10 single point with band energies, 5 runs (46 atoms, 24 k-points): from 13 s (bands at 74 k-points) to 25 s (bands at 320 k-points) on 16 vCPUs (AMD EPYC), summing to 91 s.", "BoltzTraP2, band interpolation and Boltzmann transport (46 atoms, 3 bands, 407 irreducible k-points): 5 s on 4 vCPUs (AMD EPYC).", "Together these used 25 vCPU-minutes."]}}